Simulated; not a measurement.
{"series": "The ions of HfBr₂₋ₙ(NMe2)ₙ, in the gas", "what_changes": "the number of Br ligands that NMe2 replaces, n", "about": "These values are gathered from the members' own records, and the series may have further members that aren't given here. A pair of members is compared in the methods that have both. The methods disagree on it if two put it in opposite orders, each by more than any stated margin, and it's otherwise too close to tell if one is within that margin. Signs are counted likewise. A percentage is null where the mean size is within the margin. Agreement between methods doesn't show that they're right.", "quantities": [{"quantity": "the vertical ionisation energy, in eV", "methods_and_checks": ["Single points in PySCF, in a triple-zeta basis with diffuse functions (quadruple zeta for CCSD(T)), on ωB97X-D3(BJ) structures, with a shared spin–orbit shift and, unless the value is vertical, zero-point energy. A member may never have been made. The check that follows covers only the members that are marked as within it. On 24 measured vertical ionisation energies of transition metals' compounds (d⁰ and d¹⁰ halides and oxides, metallocenes and two carbonyls), ωB97M-V is off by a mean of 0.22 eV (2.3%), which passes the limit of 5% that was set beforehand, as do its trends."], "members": [{"member": "HfBr2", "note": "In ωB97M-V, HfBr2 is a mixture of spins (⟨S²⟩ is 0.19, against 0.00 for a pure singlet), and no energy is corrected for that.", "ωB97M-V": 8.16, "PBE0-D3(BJ)": 7.94, "r²SCAN-D4": 8.03, "B2GP-PLYP-D3(BJ)": 7.88, "CCSD(T)": 8.0}, {"member": "HfBr(NMe2)", "ωB97M-V": 6.91, "PBE0-D3(BJ)": 6.69, "r²SCAN-D4": 6.71, "B2GP-PLYP-D3(BJ)": 6.72, "CCSD(T)": 6.93}, {"member": "Hf(NMe2)2", "ωB97M-V": 6.07, "PBE0-D3(BJ)": 5.8, "r²SCAN-D4": 5.65, "B2GP-PLYP-D3(BJ)": 5.89, "CCSD(T)": 6.1}], "agreement": {"margin": 0.05, "all methods": {"on_each_member's_sign": {"agree": 3, "disagree": 0}, "on_each_pair's_order": {"agree": 3, "disagree": 0}}, "PBE0-D3(BJ) against ωB97M-V": {"on_each_member's_sign": {"agree": 3, "disagree": 0}, "on_each_pair's_order": {"agree": 3, "disagree": 0}, "mean_difference": -0.237, "mean_absolute_difference_as_percent_of_the_mean_size": 3.4, "mean_absolute_difference_in_changes_between_members_as_percent_of_their_mean_size": 2.4}, "r²SCAN-D4 against ωB97M-V": {"on_each_member's_sign": {"agree": 3, "disagree": 0}, "on_each_pair's_order": {"agree": 3, "disagree": 0}, "mean_difference": -0.25, "mean_absolute_difference_as_percent_of_the_mean_size": 3.5, "mean_absolute_difference_in_changes_between_members_as_percent_of_their_mean_size": 13.9}, "B2GP-PLYP-D3(BJ) against ωB97M-V": {"on_each_member's_sign": {"agree": 3, "disagree": 0}, "on_each_pair's_order": {"agree": 3, "disagree": 0}, "mean_difference": -0.217, "mean_absolute_difference_as_percent_of_the_mean_size": 3.1, "mean_absolute_difference_in_changes_between_members_as_percent_of_their_mean_size": 4.8}, "CCSD(T) against ωB97M-V": {"on_each_member's_sign": {"agree": 3, "disagree": 0}, "on_each_pair's_order": {"agree": 3, "disagree": 0}, "mean_difference": -0.0367, "mean_absolute_difference_as_percent_of_the_mean_size": 1.0, "mean_absolute_difference_in_changes_between_members_as_percent_of_their_mean_size": 9.1}}}, {"quantity": "the adiabatic ionisation energy, in eV", "methods_and_checks": ["Single points in PySCF, in a triple-zeta basis with diffuse functions (quadruple zeta for CCSD(T)), on ωB97X-D3(BJ) structures, with a shared spin–orbit shift and, unless the value is vertical, zero-point energy. A member may never have been made. Each ion has the lowest form that any start reached. Other isomers weren't searched for, and may lie lower. The check that follows covers only the members that are marked as within it. On 23 measured adiabatic ionisation energies of transition metals' compounds (small oxides, carbonyls, Cp compounds and three monofluorides), ωB97M-V is off by a mean of 0.22 eV (2.9%), which passes the limit of 5% that was set beforehand, as do its trends."], "members": [{"member": "HfBr2", "note": "In ωB97M-V, HfBr2 is a mixture of spins (⟨S²⟩ is 0.19, against 0.00 for a pure singlet), and no energy is corrected for that.", "ωB97M-V": 7.57, "PBE0-D3(BJ)": 7.29, "r²SCAN-D4": 7.24, "B2GP-PLYP-D3(BJ)": 7.32, "CCSD(T)": 7.5}, {"member": "HfBr(NMe2)", "ωB97M-V": 6.62, "PBE0-D3(BJ)": 6.38, "r²SCAN-D4": 6.32, "B2GP-PLYP-D3(BJ)": 6.44, "CCSD(T)": 6.68}, {"member": "Hf(NMe2)2", "ωB97M-V": 5.87, "PBE0-D3(BJ)": 5.61, "r²SCAN-D4": 5.44, "B2GP-PLYP-D3(BJ)": 5.72, "CCSD(T)": 5.95}], "agreement": {"margin": 0.05, "all methods": {"on_each_member's_sign": {"agree": 3, "disagree": 0}, "on_each_pair's_order": {"agree": 3, "disagree": 0}}, "PBE0-D3(BJ) against ωB97M-V": {"on_each_member's_sign": {"agree": 3, "disagree": 0}, "on_each_pair's_order": {"agree": 3, "disagree": 0}, "mean_difference": -0.26, "mean_absolute_difference_as_percent_of_the_mean_size": 3.9, "mean_absolute_difference_in_changes_between_members_as_percent_of_their_mean_size": 2.4}, "r²SCAN-D4 against ωB97M-V": {"on_each_member's_sign": {"agree": 3, "disagree": 0}, "on_each_pair's_order": {"agree": 3, "disagree": 0}, "mean_difference": -0.353, "mean_absolute_difference_as_percent_of_the_mean_size": 5.3, "mean_absolute_difference_in_changes_between_members_as_percent_of_their_mean_size": 7.6}, "B2GP-PLYP-D3(BJ) against ωB97M-V": {"on_each_member's_sign": {"agree": 3, "disagree": 0}, "on_each_pair's_order": {"agree": 3, "disagree": 0}, "mean_difference": -0.193, "mean_absolute_difference_as_percent_of_the_mean_size": 2.9, "mean_absolute_difference_in_changes_between_members_as_percent_of_their_mean_size": 5.9}, "CCSD(T) against ωB97M-V": {"on_each_member's_sign": {"agree": 3, "disagree": 0}, "on_each_pair's_order": {"agree": 3, "disagree": 0}, "mean_difference": 0.0233, "mean_absolute_difference_as_percent_of_the_mean_size": 1.0, "mean_absolute_difference_in_changes_between_members_as_percent_of_their_mean_size": 8.8}}}, {"quantity": "the adiabatic electron affinity, in eV", "methods_and_checks": ["Single points in PySCF, in a triple-zeta basis with diffuse functions (quadruple zeta for CCSD(T)), on ωB97X-D3(BJ) structures, with a shared spin–orbit shift and, unless the value is vertical, zero-point energy. A member may never have been made. Each ion has the lowest form that any start reached. Other isomers weren't searched for, and may lie lower. The check that follows covers only the members that are marked as within it. On 36 measured adiabatic electron affinities of transition metals' compounds (mostly oxides and carbonyls, with only two halides), ωB97M-V is off by a mean of 0.20 eV (9.8%), which passes the limit of 12% that was set beforehand, as do its trends."], "members": [{"member": "HfBr2", "note": "In ωB97M-V, HfBr2 is a mixture of spins (⟨S²⟩ is 0.19, against 0.00 for a pure singlet), and no energy is corrected for that.", "ωB97M-V": 1.35, "PBE0-D3(BJ)": 1.35, "r²SCAN-D4": 1.3, "B2GP-PLYP-D3(BJ)": 1.43, "CCSD(T)": 1.44}, {"member": "HfBr(NMe2)", "ωB97M-V": 0.65, "PBE0-D3(BJ)": 0.67, "r²SCAN-D4": 0.66, "B2GP-PLYP-D3(BJ)": 0.65, "CCSD(T)": 0.64}, {"member": "Hf(NMe2)2", "note": "In ωB97M-V the anion lies above the neutral and a free electron, so it's at best metastable. Hf(NMe2)2⁻ holds its electron so weakly that more diffuse functions might bind it markedly more.", "ωB97M-V": -0.09, "PBE0-D3(BJ)": 0.09, "r²SCAN-D4": 0.25, "B2GP-PLYP-D3(BJ)": -0.06, "CCSD(T)": -0.06}], "agreement": {"margin": 0.05, "all methods": {"on_each_member's_sign": {"agree": 2, "disagree": 1}, "on_each_pair's_order": {"agree": 3, "disagree": 0}}, "PBE0-D3(BJ) against ωB97M-V": {"on_each_member's_sign": {"agree": 2, "disagree": 1}, "on_each_pair's_order": {"agree": 3, "disagree": 0}, "mean_difference": 0.0667, "mean_absolute_difference_as_percent_of_the_mean_size": 9.6, "mean_absolute_difference_in_changes_between_members_as_percent_of_their_mean_size": 12.5}, "r²SCAN-D4 against ωB97M-V": {"on_each_member's_sign": {"agree": 2, "disagree": 1}, "on_each_pair's_order": {"agree": 3, "disagree": 0}, "mean_difference": 0.1, "mean_absolute_difference_as_percent_of_the_mean_size": 19.1, "mean_absolute_difference_in_changes_between_members_as_percent_of_their_mean_size": 27.1}, "B2GP-PLYP-D3(BJ) against ωB97M-V": {"on_each_member's_sign": {"agree": 3, "disagree": 0}, "on_each_pair's_order": {"agree": 3, "disagree": 0}, "mean_difference": 0.0367, "mean_absolute_difference_as_percent_of_the_mean_size": 5.3, "mean_absolute_difference_in_changes_between_members_as_percent_of_their_mean_size": 5.6}, "CCSD(T) against ωB97M-V": {"on_each_member's_sign": {"agree": 3, "disagree": 0}, "on_each_pair's_order": {"agree": 3, "disagree": 0}, "mean_difference": 0.0367, "mean_absolute_difference_as_percent_of_the_mean_size": 6.2, "mean_absolute_difference_in_changes_between_members_as_percent_of_their_mean_size": 6.9}}}, {"quantity": "the peak of the total cross section for ionisation by electrons, in Å²", "methods_and_checks": ["The binary-encounter-Bethe (BEB) model, on PySCF's Hartree–Fock orbitals with its threshold moved to DFT's ionisation energy, or on G₀W₀'s levels from ωB97X-D3(BJ). Both have core potentials beyond Ne. On 1 measured peak cross section of a transition metal's compound, BEB on Hartree–Fock's levels is off by 0.30 Å² (2.0%), but that is too few to judge."], "members": [{"member": "HfBr2", "note": "In ωB97M-V, HfBr2 is a mixture of spins (⟨S²⟩ is 0.19, against 0.00 for a pure singlet), and no energy is corrected for that.", "BEB on Hartree–Fock's levels": 12.8, "BEB on G₀W₀'s levels": 14.0}, {"member": "HfBr(NMe2)", "BEB on Hartree–Fock's levels": 16.7, "BEB on G₀W₀'s levels": 18.7}, {"member": "Hf(NMe2)2", "BEB on Hartree–Fock's levels": 21.1, "BEB on G₀W₀'s levels": 24.0}], "agreement": {"BEB on G₀W₀'s levels against BEB on Hartree–Fock's levels": {"on_each_member's_sign": {"agree": 3, "disagree": 0}, "on_each_pair's_order": {"agree": 3, "disagree": 0}, "mean_difference": 2.03, "mean_absolute_difference_as_percent_of_the_mean_size": 12.1, "mean_absolute_difference_in_changes_between_members_as_percent_of_their_mean_size": 20.5}}}, {"quantity": "the mean static electronic polarisability, in Å³", "methods_and_checks": ["ωB97M-V without its VV10 term, in PySCF, with all electrons in x2c-TZVPPall and diffuse functions. The polarisability is the electronic part alone, from the dipole in small static fields. The check that follows covers only the members that are marked as within it. On 16 measured polarisabilities (of hydrides, halides, three metallocenes and OsO4), ωB97M-V is off by a mean of 0.31 Å³ (3.6%), which passes the limit of 6% that was set beforehand, as do its trends."], "members": [{"member": "HfBr2", "note": "In ωB97M-V, HfBr2 is a mixture of spins (⟨S²⟩ is 0.19, against 0.00 for a pure singlet), and no energy is corrected for that.", "ωB97M-V": 14.6}, {"member": "HfBr(NMe2)", "ωB97M-V": 18.5}, {"member": "Hf(NMe2)2", "ωB97M-V": 22.2}]}]}